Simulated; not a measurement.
{"formula": "TiNbMnRh", "space_group": "P4mm", "property": "relaxed structure and formation energy", "method": {"name": "r²SCAN", "program": "dft", "known_error": "On magnetic metals in our tests, it missed measured formation enthalpies by 0.08 eV per atom and volumes by 2% on average. Its competing phases and elements may have used any of our builds. Put on one zero, their energies agreed within 0.13 meV per atom in nine of ten, but about one magnetic run in fifty ended in another state."}, "notes": ["A learned potential took the relaxation's first steps, and DFT finished it. No distortion of lower symmetry was looked for, except any that an order of spins or orbitals brings, so the crystal may be unstable against one.", "The hull is built from a list of measured and predicted phases of these elements, in the same method. Most of those were relaxed by a learned potential and then loosely by DFT, which in a few left the potential's cell as it was.", "In our tests the cohesive energies of 22 transition metals missed by 0.4 eV per atom on average, and a compound carries its elements' errors in proportion.", "The states at the Fermi level are averaged over about 0.1 eV.", "Our list of phases has no other structure of this formula, so none was compared.", "r²SCAN can give a metal moments that are too large, or that the real one lacks, and can choose the wrong order."], "structure": {"cell": {"a": 2.935, "c": 7.099}, "sites": [["Ti", "1a", 0, 0, 0], ["Nb", "1a", 0, 0, 0.5043], ["Mn", "1b", 0.5, 0.5, 0.2355], ["Rh", "1b", 0.5, 0.5, 0.7765]], "relaxed_in": "r²SCAN", "before_relaxation": {"source": "a calculated one from the Alexandria database", "space_group": "P4mm", "cell": {"a": 3.019, "c": 6.43}, "sites": [["Ti", "1a", 0, 0, 0], ["Nb", "1a", 0, 0, 0.4617], ["Mn", "1b", 0.5, 0.5, 0.2221], ["Rh", "1b", 0.5, 0.5, 0.7506]]}}, "values": {"formation_energy_eV_per_atom": -0.367, "energy_above_hull_meV_per_atom": 89, "cohesive_energy_eV_per_atom": 5.31, "band_gap_eV": 0.0, "states_at_fermi_level_per_eV_per_atom": 0.45, "unenhanced_sommerfeld_coefficient_mJ_per_K2_per_mol_of_atoms": 1.07, "density_g_per_cm3": 8.11, "volume_Å3_per_atom": 15.28, "magnetic_order": "antiferromagnetic", "kind_of_order_is_decided_in_this_method": true, "net_moment_μB_per_formula_unit": 0.0, "dimensions_of_bonding": 3, "is_polar": true, "nearest_neighbours_Å": {"Ti–Rh": 2.61, "Ti–Mn": 2.66, "Nb–Mn": 2.82}, "neighbours": {"Ti": "4 Rh at 2.61 Å, 4 Mn at 2.66 Å and 4 Ti at 2.93 Å [cuboctahedron]", "Nb": "4 Mn at 2.82 Å, 4 Rh at 2.84 Å and 4 Nb at 2.93 Å [cuboctahedron]", "Mn": "4 Ti at 2.66 Å, 4 Nb at 2.82 Å and 4 Mn at 2.93 Å", "Rh": "4 Ti at 2.61 Å, 4 Nb at 2.84 Å and 4 Rh at 2.93 Å"}, "shortest_distances_of_other_pairs_Å": {"Mn–Rh": 3.26, "Ti–Nb": 3.52}, "lowest_mixture_of_other_formulas": [{"formula": "Ti2MnRh", "space_group": "P4/mmm", "share_of_atoms": 0.367, "formation_energy_eV_per_atom": -0.583, "structure_is_from": "OQMD"}, {"formula": "TiMnRh2", "space_group": "Fm-3m", "share_of_atoms": 0.265, "formation_energy_eV_per_atom": -0.756, "structure_is_from": "the Materials Project"}, {"formula": "Nb8Rh", "space_group": "I4/mmm", "share_of_atoms": 0.23, "formation_energy_eV_per_atom": -0.157, "structure_is_from": "OQMD"}, {"formula": "NbMn2", "space_group": "Ama2", "share_of_atoms": 0.138, "formation_energy_eV_per_atom": -0.037}], "energy_above_that_mixture_meV_per_atom": 89}, "notes_on_the_results": {"notes": ["The formation energy is relative to ω-Ti (lower in r²SCAN than its usual form), bcc Nb, antiferromagnetic δ-Mn (lower in r²SCAN than its usual form) and fcc Rh."]}, "run_times": {"relaxation_and_ground_state": ["The learned potential PET-OMat, first guess at the structure, which DFT may not use (4 atoms): 10 s on 4 vCPUs (AMD EPYC).", "r²SCAN single point, 26 runs: from 8 s (4 atoms, 800 k-points, light settings) to 77 s (8 atoms, 384 k-points, spin-polarised, light settings) on 4 vCPUs, summing to 12 min.", "r²SCAN single point (16 atoms, 250 k-points, spin-polarised, light settings): 31 s on 16 vCPUs (AMD EPYC).", "r²SCAN relaxation, 3 runs (4 atoms): from 16 s (576 k-points, 7 steps) to 36 s (576 k-points, spin-polarised, 8 steps) on 4 vCPUs, summing to 79 s.", "r²SCAN relaxation, 3 runs: from 17 s (8 atoms, 324 k-points, spin-polarised, 5 steps) to 25 s (4 atoms, 3,468 k-points, spin-polarised, 6 steps) on 16 vCPUs (AMD EPYC), summing to 60 s.", "r²SCAN single point, 7 runs (4 atoms, spin-polarised, light settings): from 22 s (726 k-points) to 42 s (800 k-points) on 4 vCPUs, summing to 3.6 min.", "r²SCAN single point with band energies (8 atoms, 864 k-points, bands at 198 k-points, spin-polarised): 25 s on 16 vCPUs (AMD EPYC).", "Together these used 98 vCPU-minutes."]}}